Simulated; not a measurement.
{"formula": "TbO(OH)", "space_group": "P2_1/m", "property": "relaxed structure and formation energy", "method": {"name": "r²SCAN", "program": "our DFT code", "known_error": "On compounds of trivalent lanthanides with 4f in the core in our tests, it missed measured volumes by 1.5% and five formation enthalpies by 0.1 eV per atom on average. Its competing phases and elements may have used one too. Put on one zero, their energies agreed within 0.13 meV per atom in nine of ten, but about one magnetic run in fifty ended in another state."}, "notes": ["A learned potential took the relaxation's first steps, and DFT finished it. No distortion of lower symmetry was looked for, except any that an order of spins or orbitals brings, so the crystal may be unstable against one.", "The hull is built from a list of measured and predicted phases of these elements, in the same method. Most of those were relaxed by a learned potential and then loosely by DFT, which in a few left the potential's cell as it was.", "The formation energy leaves out zero-point energy, which matters with so much hydrogen.", "A label such as O1 counts that element's sites, in the structure's order.", "Tb is calculated as trivalent, with its 4f electrons held in the core, so their moment and levels are left out. Its PAW file is pslibrary's, regenerated with an added f projector that was set by agreement with VASP.", "The gap in r²SCAN is usually too narrow, but the 4f levels that are left out, above all Pr's and Tb's, can really lie inside a wide gap, and make the real one narrower still."], "values": {"formation_energy_eV_per_atom": -2.873, "energy_above_hull_meV_per_atom": 0, "band_gap_eV": 4.61, "gap_is_direct": false, "least_direct_gap_eV": 4.69, "density_g_per_cm3": 7.11, "volume_Å3_per_atom": 11.2, "magnetic_order_without_4f_moments": "none", "dimensions_of_bonding": 3, "is_polar": false, "nearest_neighbours_Å": {"O–H": 0.96, "Tb–O": 2.28}, "neighbours": {"Tb": "7 O at 2.28 to 2.46 Å", "O1": "4 Tb (3 at 2.28 and 1 at 2.32 Å)", "O2": "1 H at 0.96 Å and 3 Tb (1 at 2.37 and 2 at 2.46 Å)", "H": "1 O at 0.96 Å, facing 2 O at 2.45 Å (O–H···O 123°)"}, "shortest_distances_of_other_pairs_Å": {"Tb–Tb": 3.54}, "lowest_mixture_of_other_formulas": [{"formula": "Tb(OH)3", "space_group": "P6_3/m", "share_of_atoms": 0.583, "formation_energy_eV_per_atom": -2.118, "structure_is_from": "the Materials Project"}, {"formula": "Tb2O3", "space_group": "Ia-3", "share_of_atoms": 0.417, "formation_energy_eV_per_atom": -3.864, "structure_is_from": "the Materials Project"}], "energy_above_that_mixture_meV_per_atom": -27}, "measured": ["The measured magnetic order is antiferromagnetic, in a noncollinear pattern, at 4.2 K, by neutron diffraction, on a powder (Christensen and Quézel, Journal of Solid State Chemistry, 1974). The calculation holds the 4f electrons of Tb in the core, and so leaves out their moments.", "The measured ordered moment of its Tb atoms is 8.02 μB, at 4.2 K, by neutron diffraction, on a powder (Christensen and Quézel, Journal of Solid State Chemistry, 1974). The calculation holds the 4f electrons of Tb in the core, and so leaves out their moments.", "The measured Néel temperature is 10 K (quoted by Christensen and Quézel, Journal of Solid State Chemistry, 1974). The calculation holds the 4f electrons of Tb in the core, and so leaves out their moments.", "A real order can be non-collinear, or repeat over a longer distance than any of the few arrangements that are calculated.", "An ordered moment that is measured by neutrons includes the orbital part, and in an antiferromagnet is lowered by zero-point fluctuations of the spins, while a calculated one is the spin within a sphere.", "Measured: density 6980 kg/m³ (monoclinic)."], "structure": {"cell": {"a": 4.314, "b": 3.661, "c": 6.001, "beta": 108.97}, "sites": [["Tb", "2e", 0.1668, 0.25, 0.3104], ["O", "2e", 0.7345, 0.25, 0.4508], ["O", "2e", 0.7489, 0.25, 0.9382], ["H", "2e", 0.5196, 0.25, 0.9221]], "relaxed_in": "r²SCAN", "before_relaxation": {"source": "a calculated one from the Materials Project", "space_group": "P2_1/m", "cell": {"a": 4.308, "b": 3.659, "c": 5.996, "beta": 109.03}, "sites": [["Tb", "2e", 0.1662, 0.25, 0.3104], ["O", "2e", 0.7346, 0.25, 0.4509], ["O", "2e", 0.7482, 0.25, 0.9382], ["H", "2e", 0.5172, 0.25, 0.92]]}}, "notes_on_the_results": {"notes": ["The formation energy is relative to hcp Tb (with weak ferromagnetic 5d moments in r²SCAN; another order or stacking of that metal may lie slightly lower), O₂ molecules and H₂ molecules.", "Another structure of this formula, one from our own calculations in space group P-42_1m, lies 5 meV per atom below the crystal, which counts as a tie, and its volume is about 5% smaller.", "The relaxed crystal is itself among the listed phases, one from the Materials Project, and the Materials Project or the COD lists a sample in its space group.", "Formation energies here have false steps from one lanthanide to the next. In our tests against measurement, and relative to La₂O₃, the sesquioxides in plain r²SCAN are bound too weakly by 0.4 eV for each Pr, 0.25 for Nd and 0.1 for Sm, and too strongly for Tb to Tm. The steps are smaller in alloys. The energy above the hull mostly cancels these steps. These calculations overstate the lanthanides' contraction. In our r²SCAN tests against measured cells, insulators' volumes were typically 2% too large with Pr or Nd and 1 to 2% too small with Dy to Tm, against 0.5% too large with Y, La or Lu.", "No moments survive from a start with parallel spins.", "The band gap is indirect, from the zone-boundary point k = (0, 0, 0.5) to Γ. The least direct gap lies at Γ. Here k is in the reciprocal axes of the conventional cell."]}, "run_times": {"relaxation_and_ground_state": ["Our DFT code, r²SCAN single point, 2 runs (8 atoms): 7 s (96 k-points, spin-polarised) and 11 s (420 k-points) on 4 vCPUs (AMD EPYC).", "Our DFT code, r²SCAN relaxation (8 atoms, 96 k-points, 8 steps): 10 s on 4 vCPUs (AMD EPYC).", "Our DFT code, r²SCAN single point with band energies, 2 runs (8 atoms, 96 k-points): 6 s (bands at 20 k-points) and 11 s (bands at 199 k-points) on 4 vCPUs (AMD EPYC).", "Together these used 3.0 vCPU-minutes."]}}